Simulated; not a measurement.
{"formula": "BaZnOSe", "space_group": "P3m1", "property": "effective masses", "method": {"name": "r²SCAN without spin–orbit coupling or phonons, as the bare bands' conductivity masses, averaged over each edge's carriers at 300 K", "program": "The DFT code and BoltzTraP2 26.3.1", "known_error": "In our tests against HSE06 with spin–orbit coupling, r²SCAN's mean masses were 8% off for the electrons of 12 semiconductors and 13% off for the holes of nine, which were mostly too light."}, "notes": ["A carrier's mass is the harmonic mean over directions.", "The distance to the next band is the least at one k-point, among the states within 0.1 eV of the edge.", "Spin–orbit coupling splits a degenerate valence top, and can make the holes' density-of-states mass lighter.", "The remaining notes are on the crystal's structure and ground state.", "The gap of an oxide of Zn, Cd, In or tetravalent Sn in r²SCAN is often half the real one."], "caution": "The crystal's structure or ground state is in some doubt; see the notes after the results.", "structure": {"cell": {"a": 4.149, "c": 6.158}, "sites": [["Ba", "1a", 0, 0, 0], ["Zn", "1b", "1/3", "2/3", 0.442], ["O", "1b", "1/3", "2/3", 0.1351], ["Se", "1c", "2/3", "1/3", 0.5842]], "relaxed_in": "r²SCAN", "starting_structure": "a calculated one from the Alexandria database"}, "values": {"electron_mass_mₑ": 0.22, "electron_masses_by_direction_mₑ": {"in the ab plane": 0.17, "along c": 0.57}, "electron_density_of_states_mass_mₑ": 0.24, "effective_density_of_conduction_states_at_300_K_per_cm3": 3e+18, "conduction_bottom_at": "Γ", "distance_to_the_next_conduction_band_eV": 1.9, "hole_mass_mₑ": 0.8, "hole_masses_by_direction_mₑ": {"in the ab plane": 0.62, "along c": 1.9}, "hole_density_of_states_mass_mₑ": 1.8, "effective_density_of_valence_states_at_300_K_per_cm3": 5.9e+19, "valence_top_at": "Γ", "distance_to_the_next_valence_band_eV": 0.0}, "ground_state": {"method": "r²SCAN", "program": "dft", "energy_above_hull_meV_per_atom": 63, "magnetic_order": "none"}, "notes_on_the_results": {"notes": ["Two bands meet at the valence top, to within 5 meV.", "The remaining notes are on the crystal's structure and ground state.", "Another structure of this formula, one from OQMD in space group P6_3mc, lies 25 meV per atom below the crystal."]}, "run_times": {"this_property": ["r²SCAN single point with band energies, 5 runs (4 atoms, 144 k-points): from 9 s (bands at 177 k-points) to 14 s (bands at 320 k-points) on 4 vCPUs (AMD EPYC), summing to 57 s.", "BoltzTraP2, band interpolation and Boltzmann transport (4 atoms, 4 bands, 447 irreducible k-points): 10 s on 4 vCPUs (AMD EPYC).", "Together these used 4.5 vCPU-minutes."]}}